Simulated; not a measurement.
{"material": "amorphous Ca₀.₇La₀.₃O₁.₁₅ on GaN", "family": "amorphous insulators on GaN and silicon carbide", "design": {"channel": "GaN", "host": "Ca", "guest": "La", "share": 0.3, "nitrogen": 0}, "what": "one cell of amorphous Ca₀.₇La₀.₃O₁.₁₅", "formula": "Ca33La14O54", "method": "Quenched from the melt with the learned potential PET-MAD, which also gave the vibrations, and relaxed with its cell in r²SCAN (our DFT code). The gap with vibrations is from one snapshot, so its difference from the gap at rest is noisy. A gap is at Γ. It passes over one filled level for every 20 anions, and up to as many empty ones that are spread over fewer than ten atoms. The optical permittivity is from r²SCAN in VASP.", "check_against_measurements": {"summary": "Barriers for holes were compared with 18 photoemission values from three groups, mostly of simple oxides on GaN. A change of insulator within one group's values was 0.63 eV off, against 1.03 eV for predicting no change, but among the metal oxides alone it was hardly better than predicting no change. Barriers for electrons failed the same check (1.6 eV off, no better than no change), and oxynitrides, the interface's own dipole and the other properties are unchecked.", "properties": {"barrier for holes": {"bar": "missed, with an error in a change of 0.63 eV, where 0.5 was allowed and predicting no change gives 1.03", "least_change_taken_as_resolved": "0.65 eV"}}, "failed": {"barrier for electrons": "an error in a change of 1.63 eV, against a bar of 0.50 and 1.60 for predicting no change"}}, "known_limit": "Against 12 measured cases on GaN and SiC, ten of this method's conduction edges were within about 0.8 eV, as often high as low. MgO's was about 3 eV too low, and that of an oxide of Al and Ti 1.5 eV too high. So a change in the barrier for electrons between insulators was no better than predicting none.", "caveats": ["By our own rule, a cell is partly crystallised if its cations' strongest Bragg peak is over half a perfect crystal's. Glassy ones have 0.15 to 0.4 of it, and some lie between.", "The hybrid's gaps of these glasses can miss those of real films by about 2 eV either way. Silica's is 9.9 eV against a measured 8.9 (Afanas'ev and Stesmans, 2000), and MgO's barriers on GaN are 2.3 eV for holes and 0.1 for electrons, against a measured 1.2 and 2.8 (Supardan and colleagues, 2019)."], "quench_ps": 13.8, "partly_crystallised": false, "density_g_cm3": 3.79, "optical_permittivity_zz": 3.48, "gap_ev": {"r2scan": 3.256, "hse06": 4.2, "dielectric_dependent_pbe0": 5.241, "dielectric_dependent_pbe0_with_vibrations": 5.059}, "cations": {"Ca": {"anions_around": 4.97, "median_bond_angstrom": 2.319}, "La": {"anions_around": 5.786, "median_bond_angstrom": 2.432}}, "largest_force_left_ev_angstrom": 0.017, "structure_from_learned_potential": {"lattice_angstrom": [[12.191, 0.0, 0.0], [0.0, 12.191, 0.0], [0.0, 0.0, 12.191]], "sites_fractional": [["O", 0.2827, 0.6927, 0.7272], ["O", 0.006, 0.3471, 0.8698], ["La", 0.4425, 0.0135, 0.1772], ["O", 0.713, 0.7549, 0.655], ["Ca", 0.4844, 0.4724, 0.8985], ["Ca", 0.4143, 0.1573, 0.6931], ["O", 0.1288, 0.5167, 0.4176], ["Ca", 0.192, 0.1947, 0.1881], ["O", 0.733, 0.942, 0.4998], ["O", 0.4468, 0.2898, 0.2948], ["Ca", 0.7763, 0.5352, 0.2998], ["O", 0.267, 0.7487, 0.4352], ["Ca", 0.4325, 0.6598, 0.4065], ["La", 0.0599, 0.4107, 0.2672], ["O", 0.2019, 0.979, 0.5353], ["Ca", 0.8853, 0.7676, 0.2541], ["Ca", 0.8872, 0.9751, 0.8259], ["Ca", 0.2208, 0.6067, 0.5678], ["O", 0.5048, 0.1144, 0.014], ["Ca", 0.6043, 0.9268, 0.9444], ["La", 0.1638, 0.2889, 0.7867], ["La", 0.5251, 0.1724, 0.4214], ["La", 0.0509, 0.9548, 0.1967], ["Ca", 0.3774, 0.2512, 0.9509], ["O", 0.7029, 0.8278, 0.2655], ["O", 0.3916, 0.5324, 0.531], ["O", 0.1609, 0.449, 0.6752], ["O", 0.5221, 0.8278, 0.8059], ["O", 0.5055, 0.7921, 0.5221], ["O", 0.9279, 0.7988, 0.8209], ["La", 0.0976, 0.8398, 0.4624], ["O", 0.2445, 0.0281, 0.1416], ["O", 0.1747, 0.2376, 0.0124], ["Ca", 0.9661, 0.57, 0.4975], ["O", 0.9595, 0.9601, 0.6487], ["O", 0.6062, 0.6183, 0.3278], ["O", 0.8006, 0.1783, 0.4146], ["O", 0.5427, 0.5548, 0.7446], ["O", 0.4927, 0.0419, 0.5819], ["O", 0.9149, 0.4316, 0.6063], ["Ca", 0.7849, 0.4454, 0.0455], ["Ca", 0.3581, 0.4923, 0.1084], ["Ca", 0.6384, 0.1915, 0.8945], ["Ca", 0.7913, 0.3398, 0.509], ["O", 0.6119, 0.3644, 0.4823], ["O", 0.504, 0.2854, 0.7937], ["O", 0.2913, 0.4155, 0.9059], ["Ca", 0.744, 0.9933, 0.3191], ["O", 0.6116, 0.1028, 0.2542], ["Ca", 0.9415, 0.4923, 0.7802], ["Ca", 0.5465, 0.4426, 0.3148], ["O", 0.9507, 0.3825, 0.1095], ["O", 0.488, 0.8608, 0.0783], ["La", 0.614, 0.7151, 0.1325], ["La", 0.8958, 0.7063, 0.9823], ["O", 0.3835, 0.0502, 0.3618], ["O", 0.4577, 0.6196, 0.0105], ["O", 0.7066, 0.7751, 0.9769], ["Ca", 0.1187, 0.0402, 0.6885], ["Ca", 0.6725, 0.6735, 0.8171], ["O", 0.3807, 0.2644, 0.5415], ["O", 0.8507, 0.6698, 0.4099], ["La", 0.6822, 0.7546, 0.4517], ["Ca", 0.8896, 0.7903, 0.6451], ["O", 0.2771, 0.1292, 0.8069], ["O", 0.3739, 0.5375, 0.2854], ["La", 0.6226, 0.9315, 0.6623], ["O", 0.9367, 0.8658, 0.0939], ["Ca", 0.1011, 0.4483, 0.0014], ["Ca", 0.0762, 0.3591, 0.5383], ["O", 0.6975, 0.3853, 0.2165], ["La", 0.8278, 0.2504, 0.2452], ["O", 0.8024, 0.5526, 0.8921], ["O", 0.7613, 0.2479, 0.025], ["La", 0.4987, 0.4113, 0.6255], ["Ca", 0.3735, 0.9175, 0.4911], ["O", 0.0661, 0.5984, 0.8886], ["O", 0.0498, 0.7067, 0.5968], ["Ca", 0.4555, 0.7016, 0.6762], ["O", 0.9412, 0.9483, 0.3545], ["Ca", 0.5763, 0.2522, 0.1407], ["O", 0.7036, 0.032, 0.8196], ["O", 0.895, 0.4029, 0.3643], ["O", 0.0343, 0.0778, 0.8697], ["O", 0.2199, 0.8569, 0.9054], ["O", 0.1201, 0.2032, 0.6146], ["Ca", 0.1127, 0.7602, 0.7917], ["Ca", 0.2055, 0.6427, 0.2861], ["Ca", 0.8883, 0.0429, 0.505], ["Ca", 0.2267, 0.5493, 0.812], ["O", 0.4824, 0.3673, 0.0451], ["Ca", 0.3191, 0.3969, 0.3995], ["La", 0.2046, 0.0294, 0.9512], ["O", 0.1719, 0.2812, 0.358], ["O", 0.172, 0.5102, 0.1561], ["O", 0.0801, 0.779, 0.2806], ["La", 0.9592, 0.215, 0.9956], ["Ca", 0.3882, 0.7739, 0.932], ["O", 0.9998, 0.1526, 0.18], ["Ca", 0.2429, 0.1495, 0.471], ["O", 0.806, 0.6219, 0.1445]]}, "structure_after_r2scan": {"lattice_angstrom": [[11.841, 0.056, 0.072], [0.056, 12.46, -0.256], [0.072, -0.256, 12.274]], "sites_fractional": [["O", 0.2785, 0.6918, 0.7268], ["O", 0.0076, 0.3485, 0.8676], ["La", 0.4458, 0.0172, 0.1758], ["O", 0.7078, 0.743, 0.6493], ["Ca", 0.495, 0.4702, 0.9032], ["Ca", 0.4244, 0.1622, 0.6908], ["O", 0.1276, 0.5152, 0.417], ["Ca", 0.1917, 0.1896, 0.1929], ["O", 0.7463, 0.9324, 0.5099], ["O", 0.4488, 0.2891, 0.2977], ["Ca", 0.7841, 0.5318, 0.2905], ["O", 0.2644, 0.7461, 0.4367], ["Ca", 0.4322, 0.6587, 0.4056], ["La", 0.0604, 0.4062, 0.2638], ["O", 0.2041, 0.9826, 0.5301], ["Ca", 0.8873, 0.7647, 0.2493], ["Ca", 0.8917, 0.9746, 0.8297], ["Ca", 0.2173, 0.6103, 0.5656], ["O", 0.492, 0.1194, 0.0165], ["Ca", 0.608, 0.9184, 0.944], ["La", 0.1648, 0.2927, 0.7729], ["La", 0.5337, 0.1787, 0.4208], ["La", 0.0523, 0.9518, 0.1932], ["Ca", 0.3704, 0.2609, 0.9532], ["O", 0.6989, 0.8286, 0.2709], ["O", 0.3963, 0.5368, 0.5284], ["O", 0.1745, 0.4442, 0.6654], ["O", 0.5215, 0.8232, 0.8071], ["O", 0.5044, 0.7945, 0.5219], ["O", 0.9197, 0.7989, 0.8202], ["La", 0.0947, 0.8423, 0.4619], ["O", 0.244, 0.0267, 0.1403], ["O", 0.1808, 0.2373, 0.0223], ["Ca", 0.9611, 0.5696, 0.5009], ["O", 0.9639, 0.9606, 0.6526], ["O", 0.6108, 0.6146, 0.327], ["O", 0.7902, 0.1756, 0.4266], ["O", 0.5274, 0.557, 0.7511], ["O", 0.5, 0.0424, 0.5784], ["O", 0.9131, 0.4354, 0.6086], ["Ca", 0.7798, 0.4382, 0.0444], ["Ca", 0.3579, 0.4973, 0.1097], ["Ca", 0.6352, 0.1844, 0.8973], ["Ca", 0.7903, 0.3407, 0.5118], ["O", 0.6076, 0.3656, 0.4852], ["O", 0.5093, 0.2898, 0.7964], ["O", 0.2885, 0.4212, 0.9081], ["Ca", 0.7468, 0.9894, 0.3304], ["O", 0.6297, 0.1127, 0.251], ["Ca", 0.9344, 0.4888, 0.7827], ["Ca", 0.5477, 0.4433, 0.3214], ["O", 0.95, 0.3862, 0.1079], ["O", 0.487, 0.8622, 0.0777], ["La", 0.6117, 0.713, 0.1323], ["La", 0.8918, 0.704, 0.9779], ["O", 0.3907, 0.0531, 0.3595], ["O", 0.4601, 0.621, 0.0168], ["O", 0.7022, 0.7684, 0.9758], ["Ca", 0.1242, 0.0444, 0.6875], ["Ca", 0.6682, 0.6705, 0.8135], ["O", 0.3789, 0.2639, 0.5462], ["O", 0.8594, 0.6671, 0.399], ["La", 0.6867, 0.7507, 0.449], ["Ca", 0.8856, 0.797, 0.6443], ["O", 0.2786, 0.1355, 0.7972], ["O", 0.3715, 0.5335, 0.2879], ["La", 0.6198, 0.9257, 0.6624], ["O", 0.9334, 0.8588, 0.095], ["Ca", 0.1003, 0.4554, 0.9986], ["Ca", 0.0726, 0.3577, 0.531], ["O", 0.6976, 0.382, 0.2175], ["La", 0.8199, 0.24, 0.2516], ["O", 0.7903, 0.5455, 0.8929], ["O", 0.7614, 0.2444, 0.0217], ["La", 0.4897, 0.415, 0.6288], ["Ca", 0.3795, 0.9233, 0.4839], ["O", 0.064, 0.5987, 0.8831], ["O", 0.0469, 0.7094, 0.5933], ["Ca", 0.4548, 0.7014, 0.6718], ["O", 0.9452, 0.9585, 0.3566], ["Ca", 0.5715, 0.2547, 0.1416], ["O", 0.7011, 0.0245, 0.8211], ["O", 0.8947, 0.398, 0.3689], ["O", 0.0408, 0.0752, 0.8759], ["O", 0.2205, 0.8617, 0.9064], ["O", 0.1059, 0.2021, 0.6093], ["Ca", 0.111, 0.762, 0.7927], ["Ca", 0.1986, 0.6403, 0.2888], ["Ca", 0.8932, 0.0499, 0.5143], ["Ca", 0.2323, 0.548, 0.806], ["O", 0.484, 0.3716, 0.0476], ["Ca", 0.316, 0.3985, 0.4007], ["La", 0.2199, 0.0341, 0.9467], ["O", 0.1709, 0.2803, 0.3612], ["O", 0.1668, 0.5134, 0.1565], ["O", 0.0839, 0.7851, 0.2772], ["La", 0.9662, 0.2187, 0.9972], ["Ca", 0.3872, 0.7705, 0.9345], ["O", 0.9967, 0.1549, 0.1798], ["Ca", 0.2426, 0.1503, 0.4695], ["O", 0.8044, 0.622, 0.1397]]}, "run_times": ["r²SCAN and HSE06 on the channel's crystal in our DFT code (4 atoms): 11 s on 16 vCPUs (Intel Xeon).", "melt, quench and vibrations of the glass with PET-MAD, 6 runs (101 atoms): 1,682 to 1,901 s each on 4 vCPUs (AMD EPYC).", "r²SCAN relaxation of the glass in our DFT code, 6 runs (101 atoms): 127 to 411 s each on 16 vCPUs (AMD EPYC, Intel Xeon).", "levels of the glass in our DFT code, once with HSE06 and twice with dielectric-dependent PBE0, 6 runs (101 atoms): 355 to 409 s each on 16 vCPUs (AMD EPYC).", "melt and quench of the insulator on the channel with PET-MAD, 10 runs (291 atoms): 1,106 to 3,880 s each on 16 vCPUs (AMD EPYC).", "r²SCAN relaxation of the stack in our DFT code, 10 runs (381 atoms): 609 to 1,574 s each on 16 vCPUs (AMD EPYC, Intel Xeon)."]}